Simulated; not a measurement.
{"title": "Next cycle's ligand exchange, on α-cristobalite SiO₂(101) with 4.9 single silanols per nm²: first YCp₃ binds at O–H and loses Cp as CpH; then H₂O replaces the grafted group's Cp with OH, releasing CpH (twice); and in this step LaCp₃ binds at the grafted group's O–H and loses Cp as CpH", "sort": "next cycle's ligand exchange", "process": "Steps of this sort occur in a precursor's half-cycle of atomic layer deposition. These molecules and this surface are one of many combinations that were calculated for comparison, and need not be a working process.", "equation": "Y–O–H* + LaCp₃ → Y–O–La(C₅H₅)₂* + CpH", "notation": "A star marks what is bound to the surface. The atoms before a grafted atom count the surface's hydrogens that its ligands have taken, and it may be bonded to more. Cp is cyclopentadienyl.", "surface": "α-cristobalite SiO₂(101) with 4.9 single silanols per nm², carrying the product of O–H* + YCp₃ → O–Y(C₅H₅)₂* + CpH, and then of O–Y(C₅H₅)₂* + H₂O → O–Y(C₅H₅)(OH)* + CpH, and then of O–Y(C₅H₅)(OH)* + H₂O → O–Y(OH)₂* + CpH. Its Y atom is bonded to three O and one OH of the face's own", "molecules": ["YCp₃, tris(cyclopentadienyl)yttrium", "H₂O, water", "LaCp₃, tris(cyclopentadienyl)lanthanum", "CpH, cyclopentadiene"], "series": [{"series": "on α-cristobalite SiO₂(101) with 4.9 single silanols per nm², at a grafted M–OH: LaCp₃ binds at O–H and loses Cp as CpH", "what_changes": "the hydroxide or amide that is grafted beneath", "here": "Y(OH)₂"}], "method": {"slab": "The slab was cut from the bulk crystal, with two sheets of tetrahedra. Its lowest layers are held at the bulk's places, and their cut bonds are capped with H. Its top was annealed with the learned potential PET-MAD-S 1.6, and r²SCAN+rVV10 then chose among several forms. The cell has r²SCAN+rVV10's own lattice constants. For this record DFT relaxed all but the 40 held atoms of the slab's 116 (YSi₃₂H₁₇O₆₆), in a periodic cell of 12.86 by 12.86 Å at 99° (1.63 nm²) that is 27.5 Å high. Any DFT that went into making the slab beforehand, as for its lattice constants, was done in our DFT code, another plane-wave PAW code.", "dft": "Plane-wave PAW DFT in VASP 6.6.1, with a cutoff of 500 eV, the Γ point alone, Gaussian smearing of 0.01 eV and a dipole correction. Each gas is one molecule in a box, at the same cutoff. The PAW datasets are VASP's C_GW_new, H_GW, La_GW, O_GW_new, Si and Y_sv, whose projectors are applied in real space on slabs. Structures were converged on r²SCAN+rVV10's own forces, to 0.03 eV/Å unless a doubt says otherwise, by our optimiser, in which a learned potential only chooses the next point. Each energy is then a single point from a fresh start, with its total moment held at a whole number. Where a closed shell on a slab had orbitals that polarise easily, or a narrow gap, a start with opposed moments was tried too, and a triplet if that won, if the gap was narrow or, in r²SCAN+rVV10, if one atom had filled and empty levels close together. A molecule with a small gap was tried at other total moments. Other methods began from r²SCAN+rVV10's moments, and on a slab kept an open shell's total. The lowest state is given, and that search can miss a lower one. The values in HSE06-D3(BJ), rev-vdW-DF2 and RPBE are such single points on r²SCAN+rVV10's structures, and not those methods' own minima or saddles. RPBE has no dispersion term, so can put a state that dispersion binds, as it does a large adsorbed molecule, far too high. Short launches in RPBE start each run, seed its spins, and print the charges of r²SCAN+rVV10's orbitals, which they then hold still. Their energies and forces, of which VASP can warn, aren't used.", "search": "Paths were searched with the potential PET-MAD (PET-MAD-S 1.6, learned from r²SCAN without spin), with D3(BJ) added. From 2 choices of reacting atoms it relaxed 288 poses with the bonds half made, tried to climb from 33 of them to saddles, and drove the bonds from 20 other starts, and found 48 paths, repeats included. A second learned potential made 187 further searches for saddles and relaxed 200 poses of the adsorbed gas. 6 of the lowest paths were then tried in DFT. The record gives one that runs downhill from the gas if there is one, and otherwise the lowest, preferring those without side reactions. Each saddle has a negative curvature in DFT, and was followed down on both sides. A lower path, or another reaction altogether, may exist. Any barrier between the gas and the path's start wasn't searched for in DFT.", "zero_point_terms": "They are harmonic, from the vibrations of 14 atoms at and around the reacting bonds, with all the others held. Each is for r²SCAN+rVV10's own states, and needn't suit a method whose value is between others. None is given for a value whose free molecule isn't wholly among those atoms. DFT's are from central differences of 0.03 Å, which soften the turning of an X–H, so that a free H₂'s or HF's reads up to about 200i cm⁻¹. "}, "known_errors": ["This sort of step missed our check against measurements. Against 4 measured apparent activation energies, of silanes with silica's OH and of water with Al–CH₃, with zero-point terms added, r²SCAN+rVV10 was off by 0.27 eV on average (31% of their mean size), and too low in 2. On the same structures the error was 0.26 eV (30%) in HSE06-D3(BJ), 0.28 eV (33%) in rev-vdW-DF2, 0.48 eV (56%) in RPBE. Of 5 differences over 0.3 eV between those cases, r²SCAN+rVV10 had the right sign in 3, and was off by 0.45 eV (55%) on average. One reference was measured in supercritical CO₂, and one is our slope through two measured rates. No barrier of a metal precursor, or on a nitride, was checked. As a rough test of energies, one molecule's ligand exchanges in r²SCAN+rVV10 released this share of a whole cycle's measured heat, which includes the film's condensation: 72% for Al₂O₃. These checks, and any counts of repeated searches, are from calculations in our DFT code, another code. On our DFT code's structures for 81 cases, VASP's barriers and energies differed from that code's by a mean 0.016 eV in r²SCAN+rVV10 (1.4% of their mean size), by 0.009 eV or less in HSE06-D3(BJ) and RPBE (under 1%), and by 0.031 eV in rev-vdW-DF2 (3%). In the 38 quickest of 64 cases that were repeated whole, r²SCAN+rVV10's values differed by a median 0.013 eV (1%). But three of those searches ended with another path or site, and had values up to fourfold, or 1.5 eV, apart.", "In 97 random steps of this kind, searched with one potential, a second search with twice the tries found a path more than 0.1 eV lower, or one with no barrier, in 16, where barriers averaged 0.9 eV. Three slower ones hadn't ended, and neither search can find a mechanism that wasn't among its routes.", "In our DFT code, a finer k-mesh moved barriers and reaction energies by under 0.01 eV on average (under 1%), and by 0.17 eV at most.", "Energies are electronic ones, extrapolated to no smearing, with no zero-point, thermal or entropy terms and no spin–orbit coupling. They hold for this slab and coverage, and the slab's size wasn't varied for this case."], "doubts": ["Some of these results are doubtful; see the notes after them."], "reacting_bonds": {"site_and_mechanism": "at an OH bonded to one Y, with that group's own hydrogen", "bonds_to_form": ["H116–C118", "La117–O114"], "bonds_to_break": ["O114–H116"], "bonds_free_to_break_or_stay": ["La117–C118", "La117–C119", "La117–C120", "La117–C121", "La117–C122"]}, "outcome": "One saddle was found on the path. The path's largest rise is from the path's start to the products apart.", "values": [{"quantity": "barrier", "definition": "The energy of the saddle less that of the path's start.", "eV": {"r²SCAN+rVV10": 1.15, "HSE06-D3(BJ)": 1.25, "rev-vdW-DF2": 1.02, "RPBE": 0.98}, "agreement": "The slab's 3 methods with dispersion span 0.23 eV, or 20% of r²SCAN+rVV10's value.", "zero_point_term_to_add_eV": {"r²SCAN+rVV10": -0.09}}, {"quantity": "saddle's energy from the gas", "definition": "The energy of the saddle less that of the reactants apart. It's negative where the saddle lies below the gas's level.", "eV": {"r²SCAN+rVV10": -0.82, "HSE06-D3(BJ)": -0.7, "rev-vdW-DF2": -0.76, "RPBE": 0.53}, "agreement": "The slab's 3 methods with dispersion agree on the sign, and span 0.12 eV, or 15% of r²SCAN+rVV10's value. RPBE, without dispersion, has the opposite sign to r²SCAN+rVV10."}, {"quantity": "reverse barrier", "definition": "The energy of the saddle less that of the path's end.", "eV": {"r²SCAN+rVV10": 0.2, "HSE06-D3(BJ)": 0.24, "rev-vdW-DF2": 0.19, "RPBE": 0.31}, "agreement": "The slab's 3 methods with dispersion span 0.05 eV, or 25% of r²SCAN+rVV10's value.", "zero_point_term_to_add_eV": {"r²SCAN+rVV10": -0.1}}, {"quantity": "largest rise", "definition": "Each method's own largest rise from one state to a later one, between the reactants and the products, among the states that it calculated. In r²SCAN+rVV10 it's from the path's start to the products apart.", "eV": {"r²SCAN+rVV10": 1.74, "HSE06-D3(BJ)": 1.7, "rev-vdW-DF2": 1.53, "RPBE": 0.98}, "agreement": "The slab's 3 methods with dispersion span 0.21 eV, or 12% of r²SCAN+rVV10's value.", "zero_point_term_to_add_eV": {"r²SCAN+rVV10": -0.01}}, {"quantity": "adsorption energy", "definition": "The energy of the path's start less that of the reactants apart. It's negative where the gas binds, before it reacts. Only places near the reacting sites were searched.", "eV": {"r²SCAN+rVV10": -1.98, "HSE06-D3(BJ)": -1.95, "rev-vdW-DF2": -1.78, "RPBE": -0.45}, "agreement": "The slab's 3 methods with dispersion agree on the sign, and span 0.20 eV, or 10% of r²SCAN+rVV10's value. RPBE, without dispersion, has the same sign as r²SCAN+rVV10."}, {"quantity": "reaction energy", "definition": "The energy of the products apart less that of the reactants apart. It's negative where the step releases energy. The surface after was relaxed from this path's end, and may not be in its lowest form.", "eV": {"r²SCAN+rVV10": -0.24, "HSE06-D3(BJ)": -0.25, "rev-vdW-DF2": -0.25, "RPBE": 0.29}, "agreement": "The slab's 3 methods with dispersion agree on the sign, and span 0.01 eV, or 4% of r²SCAN+rVV10's value. RPBE, without dispersion, has the opposite sign to r²SCAN+rVV10."}, {"quantity": "reaction energy to the lowest product found", "definition": "The same equation's energy, to the lowest product of a separate search over sites and conformers, which a learned potential proposed and DFT relaxed. No path to that product was calculated. This case's series take this value. Its route or site, before it relaxed: at an OH on Y, with the proton of a neighbour, an OH bonded to one Si and one Y, with the protons on and beside the graft free to move. In it O104 is bonded to Si81, Y110 and La117; O111 is bonded to H113, H112 and Y110; H112 is bonded to O111; H113 is bonded to O111; O114 is bonded to H116, Y110 and La117; H116 is bonded to O114.", "eV": {"r²SCAN+rVV10": -1.82, "HSE06-D3(BJ)": -1.93, "rev-vdW-DF2": -1.76, "RPBE": -1.15}, "agreement": "The slab's 3 methods with dispersion agree on the sign, and span 0.17 eV, or 9% of r²SCAN+rVV10's value. RPBE, without dispersion, has the same sign as r²SCAN+rVV10."}, {"quantity": "reaction energy before anything leaves", "definition": "The energy of the path's end less that of the reactants apart.", "eV": {"r²SCAN+rVV10": -1.02, "HSE06-D3(BJ)": -0.94, "rev-vdW-DF2": -0.95, "RPBE": 0.22}, "agreement": "The slab's 3 methods with dispersion agree on the sign, and span 0.08 eV, or 8% of r²SCAN+rVV10's value. RPBE, without dispersion, has the opposite sign to r²SCAN+rVV10."}, {"quantity": "desorption energy of what leaves", "definition": "The energy of the products apart less that of the path's end. It includes the surface's relaxation afterwards, and no barrier to it was searched for.", "eV": {"r²SCAN+rVV10": 0.78, "HSE06-D3(BJ)": 0.69, "rev-vdW-DF2": 0.7, "RPBE": 0.07}, "agreement": "The slab's 3 methods with dispersion agree on the sign, and span 0.09 eV, or 12% of r²SCAN+rVV10's value. RPBE, without dispersion, has the same sign as r²SCAN+rVV10.", "zero_point_term_to_add_eV": {"r²SCAN+rVV10": -0.02}}], "rate_constants": {"about": "log₁₀ of rates in s⁻¹ over one saddle at one site, by harmonic transition-state theory. Each takes its method's energies, and r²SCAN+rVV10's quantum vibrations of the atoms that the zero-point terms cover, with those under 50 cm⁻¹ raised to that. The spread is that of the methods with dispersion. It isn't the whole error, since tunnelling, other paths, anharmonic motion and the other atoms' entropy are left out. None is given where a barrier is too low for the theory, or from a molecule that the method binds by under 3kT. They haven't been checked against measurements, and aren't rates of growth or etching.", "tables": [{"of": "From the path's start over the saddle. The molecule can desorb instead, so this doesn't rank gases by how readily they react. The products lie above this saddle, so the whole step can be far slower.", "rates": [{"celsius": 100, "log10_per_second": {"r²SCAN+rVV10": -1.9, "HSE06-D3(BJ)": -3.2, "rev-vdW-DF2": -0.1, "RPBE": 0.4}, "spread_in_decades": 3.1}, {"celsius": 200, "log10_per_second": {"r²SCAN+rVV10": 1.1, "HSE06-D3(BJ)": 0.0, "rev-vdW-DF2": 2.5, "RPBE": 2.9}, "spread_in_decades": 2.5}, {"celsius": 300, "log10_per_second": {"r²SCAN+rVV10": 3.0, "HSE06-D3(BJ)": 2.2, "rev-vdW-DF2": 4.2, "RPBE": 4.5}, "spread_in_decades": 2.0}, {"celsius": 400, "log10_per_second": {"r²SCAN+rVV10": 4.4, "HSE06-D3(BJ)": 3.7, "rev-vdW-DF2": 5.4, "RPBE": 5.7}, "spread_in_decades": 1.7}]}, {"of": "Backwards from the path's end over the saddle. The molecule can desorb instead, so this doesn't rank gases by how readily they react.", "rates": [{"celsius": 100, "log10_per_second": {"r²SCAN+rVV10": 10.7, "HSE06-D3(BJ)": 10.1, "rev-vdW-DF2": 10.8, "RPBE": null}, "spread_in_decades": 0.7}, {"celsius": 200, "log10_per_second": {"r²SCAN+rVV10": 10.9, "HSE06-D3(BJ)": 10.5, "rev-vdW-DF2": 11.1, "RPBE": null}, "spread_in_decades": 0.6}, {"celsius": 300, "log10_per_second": {"r²SCAN+rVV10": 11.1, "HSE06-D3(BJ)": 10.7, "rev-vdW-DF2": 11.2, "RPBE": null}, "spread_in_decades": 0.5}, {"celsius": 400, "log10_per_second": {"r²SCAN+rVV10": 11.3, "HSE06-D3(BJ)": 10.9, "rev-vdW-DF2": 11.3, "RPBE": null}, "spread_in_decades": 0.4}]}]}, "notes": ["In the search for the lowest product the protons around the graft could move. So its bridging O usually keeps an H, with a neighbouring group having lost one instead, and the graft can gain a further bond to the surface. The equation shows neither.", "HSE06-D3(BJ)'s exact exchange is on VASP's coarser grid (PRECFOCK = Fast). "], "states": {"about": "All of these are r²SCAN+rVV10's, unless a key names another method. An atom's number is its place in the cell, and a bonded neighbour is any atom within about 1.3 times the sum of the covalent radii, which at a saddle can be a mere contact. Energies count from the surface before the step, with any arriving gas far away. An imaginary wavenumber is from DFT's curvature along a direction that the optimiser's model gave, so its size is roughly a lower limit. Stiff vibrations are the harmonic ones above 1300 cm⁻¹, of the atoms around the reacting bonds alone. A slab's gap and edges are those of the whole thin slab at its k-points, surface states and underside included, so they aren't the material's own. Where a molecule has no bound empty level, its LUMO is a state of its box. The dipole is the whole cell's, and is positive where its positive end is on top. Bader's charges are from VASP's smooth valence density, in basins that critic2 found, and in tests lay up to 0.23 e from those of our DFT code (about 6% of Si's, and 10% of H's). Bader's charges are left out where their basins were doubtful, and on a slab with covalent bonds between like atoms, where their signs can mislead. Hirshfeld's are on another scale, and are usually several times smaller. ", "in_order": [{"state": "the surface before the step", "is": "a minimum", "lengths_Å": {"O114–H116": 0.95}, "stiff_vibrations_per_cm": [3930], "bonded_neighbours_Å": {"O114": "H116 0.95, Y110 2.03", "H116": "O114 0.95"}, "bader_charges_e": {"O114": -1.39, "H116": 0.64}, "hirshfeld_charges_e": {"O114": -0.48, "H116": 0.13}, "gap_eV": {"r²SCAN+rVV10": 5.63, "HSE06-D3(BJ)": 6.6}, "band_edges_from_the_vacuum_eV": {"r²SCAN+rVV10": {"highest_filled": -6.86, "lowest_empty": -1.23}, "HSE06-D3(BJ)": {"highest_filled": -7.75, "lowest_empty": -1.15}}, "dipole_e_Å": 0.36}, {"state": "the arriving gas", "is": "a molecule of LaC₁₅H₁₅", "lengths_Å": {"La117–C118": 2.85, "La117–C119": 2.83, "La117–C120": 2.82, "La117–C121": 2.82, "La117–C122": 2.83}, "bonded_neighbours_Å": {"La117": "15 C at 2.81 to 2.85", "C118": "H123 1.08, C119 1.41, C122 1.41, La117 2.85", "C119": "H124 1.08, C118 1.41, C120 1.42, La117 2.83", "C120": "H125 1.08, C121 1.41, C119 1.42, La117 2.82", "C121": "H126 1.08, C120 1.41, C122 1.42, La117 2.82", "C122": "H127 1.08, C118 1.41, C121 1.42, La117 2.83"}, "homo_lumo_gap_eV": {"r²SCAN+rVV10": 3.19, "HSE06-D3(BJ)": 3.77}}, {"state": "the path's start", "is": "a minimum", "energy_eV": -1.98, "lengths_Å": {"H116–C118": 2.89, "La117–O114": 2.5, "O114–H116": 0.96, "La117–C118": 2.87, "La117–C119": 2.84, "La117–C120": 2.82, "La117–C121": 2.82, "La117–C122": 2.86}, "bonded_neighbours_Å": {"O114": "H116 0.96, Y110 2.15, La117 2.50", "H116": "O114 0.96", "La117": "O114 2.50, 15 C at 2.82 to 2.96", "C118": "H123 1.08, C122 1.41, C119 1.42, La117 2.87", "C119": "H124 1.08, C120 1.41, C118 1.42, La117 2.84", "C120": "H125 1.08, C119 1.41, C121 1.41, La117 2.82", "C121": "H126 1.08, C120 1.41, C122 1.42, La117 2.82", "C122": "H127 1.08, C118 1.41, C121 1.42, La117 2.86"}, "gap_eV": {"r²SCAN+rVV10": 3.41, "HSE06-D3(BJ)": 3.9}, "dipole_e_Å": -0.26}, {"state": "the saddle", "is": "a saddle", "energy_eV": -0.82, "lengths_Å": {"H116–C118": 1.26, "La117–O114": 2.24, "O114–H116": 1.45, "La117–C118": 3.01, "La117–C119": 3.06, "La117–C120": 3.05, "La117–C121": 3.05, "La117–C122": 3.06}, "angles_deg": {"O114–H116–C118": 169, "La117–C118–H116": 52, "H116–O114–La117": 80, "C118–La117–O114": 60, "C119–La117–O114": 77, "C120–La117–O114": 102, "C121–La117–O114": 103, "C122–La117–O114": 79}, "imaginary_wavenumber_per_cm": 672, "bonded_neighbours_Å": {"O114": "Y110 2.07, La117 2.24", "H116": "C118 1.26, La117 2.44", "La117": "O114 2.24, H116 2.44, 15 C at 2.81 to 3.06", "C118": "H123 1.09, H116 1.26, C119 1.46, C122 1.46, La117 3.01", "C119": "H124 1.08, C120 1.37, C118 1.46, La117 3.06", "C120": "H125 1.08, C119 1.37, C121 1.44, La117 3.05", "C121": "H126 1.08, C122 1.38, C120 1.44, La117 3.05", "C122": "H127 1.08, C121 1.38, C118 1.46, La117 3.06"}, "gap_eV": {"r²SCAN+rVV10": 3.08, "HSE06-D3(BJ)": 3.8}, "dipole_e_Å": 0.32}, {"state": "the path's end", "is": "a minimum", "energy_eV": -1.02, "lengths_Å": {"H116–C118": 1.1, "La117–O114": 2.12, "O114–H116": 2.39, "La117–C118": 3.29, "La117–C119": 3.22, "La117–C120": 3.16, "La117–C121": 3.16, "La117–C122": 3.23}, "bonded_neighbours_Å": {"O114": "Y110 2.06, La117 2.12", "H116": "C118 1.10", "La117": "O114 2.12, 12 C at 2.81 to 3.16", "C118": "H123 1.10, H116 1.10, C119 1.49, C122 1.49", "C119": "H124 1.08, C120 1.35, C118 1.49", "C120": "H125 1.08, C119 1.35, C121 1.46, La117 3.16", "C121": "H126 1.08, C122 1.35, C120 1.46, La117 3.16", "C122": "H127 1.08, C121 1.35, C118 1.49"}, "gap_eV": {"r²SCAN+rVV10": 2.42, "HSE06-D3(BJ)": 3.24}, "dipole_e_Å": 0.62}, {"state": "the surface after the step", "is": "a minimum", "lengths_Å": {"La117–O114": 2.09}, "bonded_neighbours_Å": {"O114": "Y110 2.06, La117 2.09", "La117": "O114 2.09, 10 C at 2.79 to 2.92"}, "gap_eV": {"r²SCAN+rVV10": 3.79, "HSE06-D3(BJ)": 4.23}, "band_edges_from_the_vacuum_eV": {"r²SCAN+rVV10": {"highest_filled": -5.21, "lowest_empty": -1.41}, "HSE06-D3(BJ)": {"highest_filled": -5.65, "lowest_empty": -1.42}}, "dipole_e_Å": 0.36}, {"state": "the leaving gas", "is": "a molecule of C₅H₆", "lengths_Å": {"H116–C118": 1.1}, "bonded_neighbours_Å": {"H116": "C118 1.10", "C118": "H123 1.10, H116 1.10, C119 1.50, C122 1.50", "C119": "H124 1.08, C120 1.35, C118 1.50", "C120": "H125 1.08, C119 1.35, C121 1.46", "C121": "H126 1.08, C122 1.35, C120 1.46", "C122": "H127 1.08, C121 1.35, C118 1.50"}, "hirshfeld_charges_e": {"H116": 0.06, "C118": -0.07, "C119": -0.05, "C120": -0.06, "C121": -0.06, "C122": -0.05}, "homo_lumo_gap_eV": {"r²SCAN+rVV10": 4.14, "HSE06-D3(BJ)": 4.99}}]}, "structures": {"about": "Positions in Å of the reacting groups and the atoms that hold them, with the vacuum along +z. The slab is periodic in its plane, so two bonded atoms may be printed a cell apart. The minima and saddles are r²SCAN+rVV10's.", "the path's start": "Y110 2.30 12.87 14.83; O114 3.08 12.89 16.84; H116 2.95 12.26 17.55; La117 4.01 14.94 17.93; C118 5.32 12.69 19.15; C119 4.35 13.12 20.09; C120 4.76 14.38 20.59; C121 5.97 14.73 19.95; C122 6.32 13.68 19.06; H123 5.30 11.76 18.60; H124 3.47 12.58 20.39; H125 4.25 14.96 21.34; H126 6.55 15.62 20.13; H127 7.20 13.64 18.44; C128 4.40 16.61 15.57; C129 5.40 17.00 16.49; C130 6.35 15.96 16.58; C131 5.95 14.92 15.72; C132 4.74 15.32 15.09; H133 3.53 17.18 15.27; H134 5.42 17.93 17.05; H135 7.24 15.96 17.20; H136 6.48 13.99 15.54; H137 4.24 14.83 14.27; C138 1.51 16.17 17.35; C139 1.18 15.13 18.26; C140 1.72 15.46 19.52; C141 2.38 16.71 19.40; C142 2.24 17.14 18.06; H143 1.24 16.20 16.30; H144 0.62 14.24 18.02; H145 1.64 14.87 20.42; H146 2.88 17.24 20.20; H147 2.62 18.07 17.66", "the saddle": "Y110 2.24 12.87 14.87; O114 3.08 13.12 16.74; H116 3.86 12.49 17.80; La117 3.88 14.93 17.77; C118 4.56 12.18 18.80; C119 3.97 12.81 19.98; C120 4.82 13.78 20.44; C121 6.01 13.77 19.63; C122 5.88 12.79 18.67; H123 4.46 11.10 18.66; H124 2.99 12.58 20.37; H125 4.63 14.46 21.26; H126 6.87 14.43 19.76; H127 6.61 12.54 17.91; C128 4.45 16.71 15.59; C129 5.43 17.03 16.57; C130 6.35 15.96 16.64; C131 5.96 14.98 15.71; C132 4.79 15.44 15.06; H133 3.61 17.31 15.30; H134 5.45 17.94 17.16; H135 7.22 15.91 17.28; H136 6.46 14.04 15.51; H137 4.27 14.96 14.23; C138 1.46 16.31 17.43; C139 1.13 15.27 18.33; C140 1.76 15.54 19.56; C141 2.47 16.76 19.43; C142 2.28 17.23 18.12; H143 1.14 16.38 16.40; H144 0.53 14.40 18.10; H145 1.69 14.94 20.46; H146 3.03 17.25 20.21; H147 2.68 18.15 17.71", "the path's end": "Y110 2.25 12.88 14.87; O114 3.07 13.16 16.74; H116 4.82 12.04 17.93; La117 3.85 14.87 17.71; C118 5.27 12.15 18.93; C119 4.26 12.58 19.94; C120 4.69 13.72 20.54; C121 5.96 14.12 19.95; C122 6.31 13.22 18.99; H123 5.69 11.17 19.16; H124 3.35 12.04 20.15; H125 4.17 14.27 21.31; H126 6.53 15.00 20.23; H127 7.21 13.24 18.38; C128 4.49 16.65 15.57; C129 5.45 16.98 16.55; C130 6.37 15.92 16.64; C131 6.00 14.93 15.71; C132 4.84 15.38 15.04; H133 3.64 17.25 15.25; H134 5.46 17.89 17.15; H135 7.24 15.88 17.30; H136 6.51 14.00 15.51; H137 4.34 14.91 14.20; C138 1.48 16.34 17.49; C139 1.11 15.28 18.34; C140 1.76 15.47 19.58; C141 2.51 16.67 19.50; C142 2.33 17.21 18.22; H143 1.15 16.47 16.46; H144 0.48 14.44 18.07; H145 1.67 14.83 20.45; H146 3.09 17.11 20.30; H147 2.76 18.13 17.84"}, "notes_on_the_results": {"doubts": ["On the prepared surface one OH had gained or lost an atom, which the equations don't show.", "This path's product lies 1.6 eV above the lowest that was found in r²SCAN+rVV10, so the rise to it is this path's alone, and the step's may be far lower."]}, "run_times": ["search for the lowest product with the learned potential PET-MAD and D3(BJ), 4 runs (127 to 147 atoms): 456 to 1,086 s each on 16 vCPUs (AMD EPYC).", "first guesses at the step's saddles with the learned potential PET-MAD and D3(BJ), 4 runs (127 to 147 atoms): 355 to 660 s each on 16 vCPUs (AMD EPYC, Intel Xeon).", "relaxations with a learned potential, and not DFT, 5 runs (116 to 147 atoms): 39 to 87 s each on one shared H100.", "checks of the proposed structures with the learned potential PET-MAD and D3(BJ), 5 runs (127 to 147 atoms): 74 to 520 s each on 8 vCPUs (AMD EPYC, Intel Xeon).", "r²SCAN+rVV10 relaxation in VASP, with the learned potential PET-MAD choosing the steps (112 atoms): 765 s on 16 vCPUs (AMD EPYC).", "r²SCAN+rVV10 single point in VASP, after a rough start in RPBE, 28 runs (112 to 147 atoms): 283 to 1,355 s each on 32 vCPUs (AMD EPYC, Intel Xeon).", "r²SCAN+rVV10 relaxation of a molecule in VASP, with the learned potential PET-MAD choosing the steps, 7 runs (3 to 31 atoms): 92 to 3,383 s each on 8 vCPUs (AMD EPYC, Intel Xeon).", "r²SCAN+rVV10 single point of a molecule in VASP, after a rough start in RPBE, 5 runs (3 to 31 atoms): 86 to 793 s each on 8 vCPUs (AMD EPYC, Intel Xeon).", "r²SCAN+rVV10 relaxation in VASP, with the learned potential PET-MAD choosing the steps, 24 runs (116 to 147 atoms): 263 to 2,177 s each on 32 vCPUs (AMD EPYC, Intel Xeon).", "search for the step's paths with the learned potential PET-MAD and D3(BJ) (147 atoms): 4,514 s on 16 vCPUs (AMD EPYC).", "searches for saddles and their ends with a learned potential, and not DFT, 3 runs (147 atoms): 44 to 107 s each on one shared H100.", "turning groups about their bonds, with no energies: 3 s on 4 vCPUs (Intel Xeon).", "r²SCAN+rVV10 search for saddles and their ends in VASP, with the learned potential PET-MAD choosing the steps (147 atoms): 14,293 s on 32 vCPUs (AMD EPYC).", "relaxations with the learned potential PET-MAD and D3(BJ), 2 runs (136 atoms): 55 to 285 s each on 16 vCPUs (AMD EPYC).", "rev-vdW-DF2 single point in VASP, after a rough start in RPBE, 6 runs (116 to 147 atoms): 289 to 1,172 s each on 16 vCPUs (AMD EPYC, Intel Xeon).", "RPBE single point in VASP, after a rough start in RPBE, 6 runs (116 to 147 atoms): 433 to 773 s each on 16 vCPUs (AMD EPYC, Intel Xeon).", "HSE06-D3(BJ) single point in VASP, after a rough start in RPBE, 6 runs (116 to 147 atoms): 570 to 803 s each on 32 vCPUs (AMD EPYC, Intel Xeon).", "rev-vdW-DF2 single point of a molecule in VASP, after a rough start in RPBE, 2 runs (11 to 31 atoms): 149 to 1,277 s each on 8 vCPUs (AMD EPYC).", "RPBE single point of a molecule in VASP, after a rough start in RPBE, 2 runs (11 to 31 atoms): 100 to 498 s each on 8 vCPUs (AMD EPYC).", "HSE06-D3(BJ) single point of a molecule in VASP, after a rough start in RPBE, 2 runs (11 to 31 atoms): 40 to 2,410 s each on 8 vCPUs (AMD EPYC).", "r²SCAN+rVV10 force constants by finite differences in VASP, 5 runs (116 to 147 atoms): 1,204 to 13,059 s each on 32 vCPUs (AMD EPYC, Intel Xeon).", "r²SCAN+rVV10 force constants by finite differences in VASP, 2 runs (11 to 31 atoms): 3,157 to 7,023 s each on 8 vCPUs (AMD EPYC)."]}